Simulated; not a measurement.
{"formula": "Ti3NiZn2", "space_group": "P4mm", "property": "magnetic moments under pressure", "method": {"name": "r²SCAN, from cells of slightly less and more volume with the shape and atoms relaxed, at 0 K", "program": "dft", "known_error": "In our tests of r²SCAN on three strongly magnetic metals, the net moment's fall with pressure was within 12% of the measured one in two of them, but three times too small in YFe₂, and in 29 crystals whose d ln m/d ln V was 1 or more, another meta-GGA found no magnetic order in half, and typically differed by a factor of two in the rest."}, "caution": "The crystal's structure or ground state is in some doubt; see the notes after the results.", "values": {"log_moment_slope_with_log_volume": 14.0, "hydrostatic_bulk_modulus_GPa": 133}, "structure": {"cell": {"a": 3.096, "c": 9.17}, "sites": [["Ti", "1a", 0, 0, 0], ["Ti", "1a", 0, 0, 0.35], ["Ti", "1b", 0.5, 0.5, 0.5387], ["Ni", "1b", 0.5, 0.5, 0.8595], ["Zn", "1a", 0, 0, 0.7117], ["Zn", "1b", 0.5, 0.5, 0.1736]], "relaxed_in": "r²SCAN", "starting_structure": "a calculated one from the Open Quantum Materials Database"}, "ground_state": {"method": "r²SCAN", "program": "dft", "energy_above_hull_meV_per_atom": 44, "magnetic_order": "antiferromagnetic", "kind_of_order_is_decided_in_this_method": false}, "notes_on_the_results": {"notes": ["With 2% less and more volume (steps of 0.02 in ln V), and the shape and atoms relaxed, in the same magnetic order, the pressure changes by +2.78 and −2.54 GPa, which is a bulk modulus of 133 GPa. Each 1% of volume changes a by 0.29% and c by 0.42%.", "The integral of the spin density's size, which is 0.10 μB per atom, changes by −31.20% when squeezed and by +24.74% when stretched, so d ln m/d ln V is 13.99.", "The remaining notes are on the crystal's structure and ground state.", "The magnetic order is undecided, since the lowest states are too close to rank with confidence. Only some starts reach its moments, and DFT often gives such a metal moments that the real one lacks, so this one's may not be real."]}, "run_times": {"this_property": ["r²SCAN relaxation in a fixed cell, 7 runs (12 atoms, 486 k-points, spin-polarised): from 27 s (1 step) to 2.0 min (4 steps) on 16 vCPUs (AMD EPYC), summing to 7.5 min."]}}